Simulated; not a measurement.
{"material": "amorphous SiO₂/largely crystalline HfO₂ with an oxide layer of 50% Al and 50% Eu", "family": "dipole layers between amorphous silica and largely crystalline hafnia", "design": {"dopant": "Eu", "codopant": "Al", "share": 50}, "added_cations_1e14_per_cm2": {"Al": 3.63, "Eu": 3.63}, "method": "Learned potentials made this structure. NEP89 quenched the two films, and PET-MAD relaxed them, and then, with every mass set to 25 u, melted the middle of the stack at 5000 K, held it at 3200 K for 4.5 ps, cooled it to 1400 K in 9 ps and then to 100 K, and relaxed it. r²SCAN in VASP at 420 eV (PAW, Γ point, dipole correction) then relaxed it for up to 12 steps, towards 0.12 eV/Å. Atoms tagged 0 stayed where the potentials put them, and those tagged 2 moved as one body. A threshold shift is the vacuum step of a blank, which is the same stack with a layer of HfO₂, less this stack's. The learned potential is poor for open 4f shells, so it melted Y in place of Eu, and only the DFT relaxation tells the two apart. There Eu is trivalent, with its 4f electrons held in the core, so their levels are left out of the gap. Our DFT code has no PAW file of Eu, Gd or Yb with 4f in the core, so VASP calculated these cells. The undoped ones are our DFT code's.", "check_against_measurements": "This method missed its check: for six elements, differences between mean shifts were 0.32 V off, where 0.25 was allowed and predicting no change gives 0.44. That supports a large change's direction, and not its size. The other quantities are unchecked. Measured with Al alone, in other stacks: +40 mV for each 10¹⁴/cm² (Suarez-Segovia et al., IEEE Electron Device Letters), and +0.12 V for 0.56 nm of its oxide (Zheng et al., IEEE Transactions on Electron Devices, 2022). No measured shift was compared for Eu.", "limits": "There is no silicon channel, gate metal or fixed charge, and the layer was put at the interface by hand. The potentials have no explicit long-range electrostatics. PET-MAD's energies favour large dipoles more than r²SCAN's do, so it probably exaggerates differences between layers. The slab's free faces can set its gap. The melt's height is fixed by an assumed volume for each oxide, which the added thickness mostly repeats.", "note": "This is one small glass. Its step scatters from glass to glass by 0.6 to 1.2 V, depending on the layer, so only the mean of many is a prediction. A state's shares are of its weight inside VASP's PAW spheres, and another division would give other shares.", "zero_of_the_shifts": "The blank only adds HfO₂ to HfO₂, which should shift nothing, yet its vacuum step lies 0.26 ± 0.05 V from that of the stack with no layer, for an unknown cause. So the zero of these shifts is unsure by about that much, and those from the blank were mostly more negative than the measured ones. This layer's mean shift is negative from the blank and positive from the stack with no layer, so the calculation doesn't show which way it moves a threshold.", "threshold_shift_of_all_cells_V": {"mean": -0.202, "standard_error": 0.072, "cells": 128, "mean_from_the_stack_with_no_layer": 0.062}, "r2SCAN": {"vacuum_step_hafnia_less_silica_eV": -1.63, "slab_gap_eV": 4.164, "highest_filled_state_shares": {"O": 0.93, "Si": 0.01, "Hf": 0.07, "Al": 0.0, "Eu": 0.0}, "lowest_empty_state_shares": {"O": 0.14, "Si": 0.01, "Hf": 0.85, "Al": 0.0, "Eu": 0.0}, "threshold_shift_V": -0.756, "largest_force_left_eV_per_angstrom": 0.541, "dopants": {"Al": {"effective_coordination_number": 4.34, "oxygen_bond_angstrom": 1.809, "share_of_its_oxygens_on_Si": 0.24, "share_of_its_oxygens_on_Hf": 0.82}, "Eu": {"effective_coordination_number": 5.5, "oxygen_bond_angstrom": 2.356, "share_of_its_oxygens_on_Si": 0.38, "share_of_its_oxygens_on_Hf": 0.76}}, "Si_O_Si_bridges": 40, "oxygens_on_one_Si": 16, "O_O_bonds": 0}, "structure_from_the_learned_potentials": {"cell_angstrom": [10.5, 10.5, 29.0], "elements": "O Si Si Si O O O Si O O O Si Si O Si O Si Si Si O Si O O Si O O O Si Si O O O O O Si O O Si O O Si O O O O Si O O Si O O O O Si O Si O O O Si Si O O Si O O O O O O O O Hf O O Hf O O O O Hf O O Hf Hf O Hf O O O Hf O Hf O O O O O Hf O Hf O O O Hf O O Hf O O Hf Hf O O Hf O O O O Hf Hf O O O O Hf O Hf O O Hf O O O Hf O O O Hf O Hf O O Hf O O O Al O Eu Eu Al O Al O Eu O O Eu O O O O Al", "tags": "11100011111001000110111001011001110001011000001100101011000001110010000121212211121221122211111221212111221211112122221122111122221211222222112111111111111111111111", "positions_angstrom": [[4.992, 4.415, 12.339], [3.672, 4.639, 11.451], [6.384, 7.407, 9.306], [1.159, 3.825, 6.05], [6.919, 7.622, 6.066], [6.469, 1.469, 6.287], [10.064, 4.017, 9.937], [0.077, 1.589, 13.205], [7.169, 5.896, 13.809], [7.929, 10.271, 11.055], [0.94, 4.852, 16.53], [8.874, 3.632, 6.376], [10.361, 4.846, 8.551], [4.652, 0.844, 15.36], [3.841, 4.795, 5.854], [1.033, 4.197, 7.637], [7.846, 0.888, 6.965], [7.288, 0.9, 10.073], [4.614, 9.944, 10.056], [4.77, 3.497, 5.455], [9.512, 2.606, 10.602], [10.031, 1.223, 9.965], [0.28, 6.297, 12.376], [8.081, 8.376, 6.95], [1.217, 0.791, 8.287], [9.505, 0.354, 13.153], [1.856, 8.238, 7.468], [3.529, 6.773, 19.987], [0.471, 0.002, 9.468], [8.982, 2.022, 6.669], [10.392, 9.069, 8.92], [10.046, 2.698, 12.126], [5.403, 8.517, 10.034], [6.866, 0.065, 13.427], [2.26, 1.358, 7.184], [3.602, 4.779, 7.453], [3.718, 9.927, 8.678], [8.169, 10.031, 12.651], [2.317, 4.683, 5.262], [7.879, 2.388, 10.534], [0.178, 6.284, 16.618], [7.567, 8.204, 8.509], [1.594, 2.268, 6.036], [10.159, 4.002, 5.424], [4.715, 6.122, 5.532], [6.066, 3.047, 6.338], [2.25, 4.11, 12.198], [5.676, 0.696, 10.065], [0.318, 7.854, 7.943], [0.245, 6.421, 8.717], [1.267, 10.016, 10.765], [8.157, 9.908, 6.409], [2.086, 9.0, 13.123], [4.162, 3.597, 8.396], [8.642, 8.468, 12.881], [1.793, 5.69, 12.561], [7.372, 3.883, 5.814], [3.384, 2.216, 7.997], [7.768, 0.681, 8.55], [3.17, 9.232, 7.301], [5.41, 7.195, 6.542], [3.939, 4.026, 9.948], [7.111, 6.538, 10.443], [2.212, 10.182, 12.064], [5.585, 6.609, 8.057], [2.811, 0.039, 6.408], [3.704, 10.246, 11.385], [9.612, 7.793, 6.823], [8.996, 4.578, 7.698], [4.389, 8.449, 6.61], [5.712, 3.369, 7.91], [3.045, 6.199, 11.554], [4.251, 10.442, 23.31], [4.789, 7.522, 19.287], [5.724, 10.443, 21.925], [3.014, 0.19, 19.479], [2.959, 8.7, 23.682], [8.244, 6.941, 21.73], [9.417, 4.543, 19.355], [7.151, 8.815, 20.119], [0.952, 8.457, 18.444], [8.247, 3.442, 21.732], [7.264, 5.07, 16.546], [4.251, 3.443, 23.312], [6.835, 5.195, 22.216], [7.003, 5.162, 20.011], [7.718, 3.125, 16.252], [5.718, 6.944, 21.922], [0.152, 1.692, 23.733], [0.152, 8.694, 23.735], [9.23, 10.367, 16.186], [9.764, 8.432, 19.86], [7.872, 3.33, 19.68], [4.884, 10.189, 18.796], [1.41, 2.22, 17.407], [2.998, 10.444, 21.724], [5.399, 8.691, 23.738], [7.565, 7.098, 18.206], [9.503, 3.442, 23.313], [2.258, 6.928, 19.061], [1.585, 5.197, 22.211], [1.766, 1.778, 20.024], [5.796, 7.506, 16.625], [4.821, 5.122, 15.129], [1.588, 1.695, 22.209], [0.467, 6.946, 21.92], [6.553, 3.019, 14.479], [6.838, 1.693, 22.218], [2.282, 10.008, 17.762], [4.281, 1.972, 19.136], [3.257, 3.663, 19.472], [8.787, 6.599, 19.617], [5.723, 3.444, 21.925], [7.67, 1.158, 15.76], [1.588, 8.695, 22.208], [0.472, 10.444, 21.919], [0.15, 5.194, 23.735], [5.397, 5.194, 23.738], [8.344, 8.72, 15.769], [0.321, 2.962, 18.928], [9.501, 6.943, 23.312], [8.249, 10.437, 21.732], [7.296, 10.47, 18.119], [1.865, 9.111, 20.137], [9.355, 1.789, 19.642], [8.68, 10.214, 19.648], [2.996, 3.445, 21.728], [9.506, 10.441, 23.311], [8.21, 5.195, 23.686], [8.212, 1.695, 23.687], [7.494, 6.873, 15.618], [2.956, 5.199, 23.682], [3.7, 4.534, 17.634], [0.507, 10.071, 15.365], [6.837, 8.693, 22.215], [2.992, 6.952, 21.726], [0.471, 3.445, 21.92], [2.96, 1.696, 23.681], [4.248, 6.945, 23.31], [5.4, 1.693, 23.738], [2.998, 4.846, 15.661], [1.472, 4.411, 19.748], [8.21, 8.692, 23.688], [6.162, 8.692, 18.309], [9.545, 6.371, 15.464], [4.195, 5.287, 20.136], [10.429, 2.258, 14.669], [0.652, 3.119, 16.026], [6.684, 2.821, 17.972], [2.561, 0.788, 15.813], [0.568, 8.077, 14.243], [6.208, 1.148, 14.634], [1.61, 1.032, 12.883], [5.893, 1.21, 18.724], [2.061, 6.01, 14.164], [5.647, 5.598, 17.984], [6.858, 1.574, 20.177], [9.55, 3.052, 17.018], [8.488, 6.509, 12.055], [2.379, 3.064, 15.26], [9.977, 10.04, 18.002], [10.204, 6.693, 18.11], [1.212, 7.536, 16.397], [5.862, 4.579, 13.837]]}, "structure_after_r2SCAN": {"cell_angstrom": [10.5, 10.5, 29.0], "elements": "O Si Si Si O O O Si O O O Si Si O Si O Si Si Si O Si O O Si O O O Si Si O O O O O Si O O Si O O Si O O O O Si O O Si O O O O Si O Si O O O Si Si O O Si O O O O O O O O Hf O O Hf O O O O Hf O O Hf Hf O Hf O O O Hf O Hf O O O O O Hf O Hf O O O Hf O O Hf O O Hf Hf O O Hf O O O O Hf Hf O O O O Hf O Hf O O Hf O O O Hf O O O Hf O Hf O O Hf O O O Al O Eu Eu Al O Al O Eu O O Eu O O O O Al", "tags": "11100011111001000110111001011001110001011000001100101011000001110010000121212211121221122211111221212111221211112122221122111122221211222222112111111111111111111111", "positions_angstrom": [[5.261, 4.048, 12.227], [3.92, 4.418, 11.458], [6.388, 7.393, 9.295], [1.159, 3.825, 6.05], [6.919, 7.622, 6.066], [6.469, 1.469, 6.287], [10.012, 4.062, 9.972], [0.045, 1.522, 13.143], [7.442, 5.473, 13.57], [8.03, 10.144, 10.865], [1.254, 4.356, 16.155], [8.874, 3.632, 6.376], [10.361, 4.846, 8.551], [4.935, 0.447, 15.084], [3.841, 4.795, 5.854], [1.033, 4.197, 7.637], [7.846, 0.888, 6.965], [7.309, 0.857, 10.063], [4.634, 9.935, 10.038], [4.77, 3.497, 5.455], [9.522, 2.59, 10.618], [10.119, 1.231, 10.02], [0.628, 6.137, 12.302], [8.081, 8.376, 6.95], [1.217, 0.791, 8.287], [9.552, 0.254, 12.933], [1.856, 8.238, 7.468], [3.804, 5.994, 19.567], [0.503, -0.02, 9.48], [8.982, 2.022, 6.669], [10.392, 9.069, 8.92], [10.031, 2.732, 12.15], [5.408, 8.5, 10.028], [7.021, -0.464, 13.221], [2.26, 1.358, 7.184], [3.602, 4.779, 7.453], [3.718, 9.927, 8.678], [8.36, 9.755, 12.405], [2.317, 4.683, 5.262], [7.904, 2.33, 10.563], [0.492, 5.78, 16.235], [7.567, 8.204, 8.509], [1.594, 2.268, 6.036], [10.159, 4.002, 5.424], [4.715, 6.122, 5.532], [6.066, 3.047, 6.338], [2.523, 3.876, 12.235], [5.703, 0.675, 10.089], [0.318, 7.854, 7.943], [0.245, 6.421, 8.717], [1.296, 9.895, 10.757], [8.157, 9.908, 6.409], [2.28, 9.132, 13.243], [4.162, 3.597, 8.396], [9.001, 8.243, 12.49], [2.091, 5.478, 12.559], [7.372, 3.883, 5.814], [3.384, 2.216, 7.997], [7.768, 0.681, 8.55], [3.17, 9.232, 7.301], [5.41, 7.195, 6.542], [4.007, 3.92, 9.935], [7.123, 6.478, 10.386], [2.242, 10.2, 12.032], [5.585, 6.609, 8.057], [2.811, 0.039, 6.408], [3.722, 10.273, 11.352], [9.612, 7.793, 6.823], [8.996, 4.578, 7.698], [4.389, 8.449, 6.61], [5.712, 3.369, 7.91], [3.344, 5.98, 11.572], [4.583, 9.67, 22.915], [5.077, 6.825, 18.963], [6.056, 9.671, 21.53], [3.351, -0.502, 19.126], [3.291, 7.928, 23.288], [8.576, 6.17, 21.336], [9.713, 3.954, 19.253], [7.505, 8.01, 19.733], [1.234, 7.804, 18.156], [8.579, 2.67, 21.337], [7.686, 4.428, 16.136], [4.583, 2.671, 22.918], [7.168, 4.424, 21.822], [7.29, 4.442, 19.574], [8.243, 2.561, 15.828], [6.051, 6.172, 21.528], [0.484, 0.92, 23.338], [0.484, 7.922, 23.341], [9.3, 9.814, 16.103], [10.09, 7.73, 19.565], [8.143, 2.636, 19.231], [5.216, 9.534, 18.403], [1.803, 2.091, 17.546], [3.33, 9.672, 21.33], [5.731, 7.92, 23.343], [7.94, 6.496, 17.715], [9.835, 2.67, 22.918], [2.576, 6.253, 18.592], [1.917, 4.425, 21.816], [2.094, 1.039, 19.738], [6.088, 6.912, 16.272], [5.118, 4.401, 14.974], [1.921, 0.923, 21.815], [0.799, 6.174, 21.525], [6.959, 2.516, 14.132], [7.171, 0.921, 21.823], [2.539, 9.431, 17.432], [4.591, 1.308, 18.771], [3.423, 2.91, 18.926], [9.057, 5.956, 19.242], [6.055, 2.672, 21.531], [7.914, 0.638, 15.49], [1.92, 7.923, 21.814], [0.804, 9.672, 21.525], [0.482, 4.422, 23.341], [5.729, 4.422, 23.344], [8.779, 8.162, 15.295], [0.557, 2.41, 19.041], [9.833, 6.172, 22.918], [8.581, 9.665, 21.338], [7.646, 9.746, 17.741], [2.228, 8.382, 19.763], [9.645, 1.053, 19.435], [8.995, 9.52, 19.33], [3.328, 2.673, 21.334], [9.838, 9.669, 22.917], [8.542, 4.424, 23.292], [8.544, 0.923, 23.293], [7.851, 6.334, 15.414], [3.288, 4.427, 23.287], [3.878, 3.842, 17.171], [0.494, 9.919, 15.177], [7.169, 7.921, 21.821], [3.324, 6.181, 21.332], [0.803, 2.674, 21.526], [3.292, 0.924, 23.287], [4.58, 6.173, 22.916], [5.732, 0.921, 23.344], [3.222, 4.104, 15.28], [1.838, 3.886, 19.656], [8.542, 7.921, 23.294], [6.406, 7.965, 18.01], [9.854, 5.825, 15.098], [4.48, 4.512, 19.579], [10.313, 2.178, 14.643], [0.881, 2.598, 16.07], [6.979, 2.2, 17.558], [2.828, 0.032, 15.369], [0.53, 7.907, 14.009], [6.478, 0.724, 14.365], [1.567, 1.05, 12.74], [6.19, 0.583, 18.282], [2.44, 5.641, 14.135], [5.874, 4.8, 17.477], [7.156, 0.875, 19.759], [9.82, 2.419, 17.09], [8.696, 6.158, 11.809], [2.433, 2.295, 15.129], [10.292, 9.375, 17.765], [10.508, 6.026, 17.766], [1.347, 7.164, 16.073], [6.237, 4.106, 13.661]]}, "run_times": ["melt and quench of 2 cells with the learned potential PET-MAD, 64 runs (164 atoms): 2,429 to 6,359 s each on 4 vCPUs (AMD EPYC, Intel Xeon).", "r²SCAN relaxation in VASP, 128 runs (164 atoms): 1,006 to 4,947 s each on 16 vCPUs (AMD EPYC, Intel Xeon).", "HSE06 single point in VASP, 4 runs (164 atoms): 1,212 to 1,855 s each on 16 vCPUs (AMD EPYC)."]}